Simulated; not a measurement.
{"formula": "MgZn3Se4", "space_group": "P-43m", "property": "a dopant's or impurity's charge states, levels and formation energy", "of": {"defect": "W on Mg's site"}, "series": ["Guests on Mg's site in MgZn3Se4 (P-43m)", "W on Mg's site in different crystals"], "results": {"r²SCAN": {"method": {"name": "r²SCAN supercell at one k-point, searched from several starting structures in PBEsol, corrected for its size, and set against HSE06's band edges, with the energies of the states that are stable or nearly so from a larger supercell of 96 atoms", "program": "VASP 6.6.1 for the supercells and the alignment of the band edges, and our DFT code for the host's permittivities, gap in HSE06 and competing phases, with our own scripts for the search, the relaxations and the size correction", "known_error": "As it's run here, against 33 measured levels of 4d and 5d metals on a site (21 in Si or Ge), this method was 0.18 eV off on average, or 14% of the gap (35% at worst), and mostly too high, where guessing mid-gap is 26% off. Any that it didn't find in the gap (5) count as at its edge. That passed our mark. The tests of the method as it's run here weren't blind: the calculation, and our rules for which values count, were refined after results on those cases had been seen, though nothing was fitted to them. Formation energies were checked only for 8 interstitial 3d metals in Si, and were 0.43 eV (16%) from measured ones on average, and mostly too low.", "formation_energies": "They are VASP's, all lowered by 0.11 eV, which is our DFT code's difference from it on single points at a charge of +2, each with its own elements. That is because VASP's PAW files here are lighter."}, "values": {"host_band_gap_in_HSE06_eV": 2.64, "stable_charges": [3, 2, 1, 0], "transition_levels": [{"charges": "+3/+2", "above_valence_band_eV": 0.01, "below_conduction_band_eV": 2.63}, {"charges": "+2/+1", "above_valence_band_eV": 1.53, "below_conduction_band_eV": 1.1}, {"charges": "+1/0", "above_valence_band_eV": 2.15, "below_conduction_band_eV": 0.49}], "formation_energy_with_fermi_level_at_valence_band_top_eV": {"+4": 0.56, "+3": 0.36, "+2": 0.36, "+1": 1.9, "0": 4.04, "-1": 6.76, "-2": 9.74}, "formation_energy_with_fermi_level_in_mid_gap_eV": 3.0, "growth_for_these_energies": {"favours_the_defect": "most", "chemical_potentials_from_elements_at_0_K_eV": {"W": 0.0, "Mg": -2.03}, "in_equilibrium_with": ["the phases into which the crystal would decompose, in its place", "elemental W", "solid WSe₂ from the Materials Project", "solid MgSe from the Materials Project"]}, "unpaired_electrons": {"+3": 1, "+2": 2, "+1": null, "0": null}, "capture_of_a_carrier": {"charge_before": 1, "captures": "hole", "zero_phonon_line_eV": 1.53, "relaxation_energy_eV": 0.43, "mean_phonon_energy_meV": 21, "huang_rhys_factor": 20.4, "classical_barrier_to_nonradiative_capture_eV": 0.7, "emission_peak_if_radiative_eV": 1.1, "emission_width_at_300_K_eV": 0.36}}, "bader_charges": {"method": "Bader's partition of r²SCAN's density in our DFT code, on VASP's structures and spins, in units of e. They are usually much smaller than formal charges.", "by_the_cell's_charge": {"+3": {"guest": 1.49, "atom_that_it_replaces": 1.64, "nearest_neighbours": [{"element": "Se", "count": 4, "mean_charge": -0.69, "in_the_perfect_crystal": -1.04}]}, "+2": {"guest": 1.38, "atom_that_it_replaces": 1.64, "nearest_neighbours": [{"element": "Se", "count": 4, "mean_charge": -0.76, "in_the_perfect_crystal": -1.04}]}, "+1": {"guest": 1.2, "atom_that_it_replaces": 1.64, "nearest_neighbours": [{"element": "Se", "count": 4, "mean_charge": -0.82, "in_the_perfect_crystal": -1.04}]}, "0": {"guest": 0.96, "atom_that_it_replaces": 1.64, "nearest_neighbours": [{"element": "Se", "count": 4, "mean_charge": -0.86, "in_the_perfect_crystal": -1.04}]}}}, "second_code": {"method": "Our DFT code repeated the stable states in r²SCAN as single points on VASP's structures and spins, with its own PAW files and its own energies of the elements. It then searched each for a lower electronic state, with the spin free and the atoms held. The structures, the band edges, any change in a larger supercell and any hydrogen-like estimate are taken from the first calculation, so those aren't checked.", "levels_above_valence_band": {"(+3/+2)": {"VASP_eV": 0.01, "dft_eV": 0.0, "difference_as_percent_of_the_gap": -0.1}, "(+2/+1)": {"VASP_eV": 1.53, "dft_eV": 1.53, "difference_as_percent_of_the_gap": 0.0}, "(+1/0)": {"VASP_eV": 2.15, "dft_eV": 2.15, "difference_as_percent_of_the_gap": 0.4}}, "formation_energy_from_the_elements_in_mid_gap": {"VASP_eV": 5.15, "dft_eV": 5.03, "difference_as_percent": -2.2}, "search_by_charge": {"+3": "It found no state more than 0.05 eV lower.", "+2": "It found no state more than 0.05 eV lower.", "+1": "It found no state more than 0.05 eV lower.", "0": "It found no state more than 0.05 eV lower."}}}, "HSE06": {"method": {"name": "HSE06 supercell at one k-point, with the atoms relaxed from where r²SCAN left them after a search in PBEsol, and corrected for its size, with r²SCAN's changes of energy in a larger supercell of 96 atoms", "program": "Our DFT code, after the semilocal runs in VASP 6.6.1, with our own scripts for the search, the relaxations and the size correction", "known_error": "As it's run here, against 33 measured levels of 4d and 5d metals on a site (21 in Si or Ge), this method was 0.12 eV off on average, or 10% of the gap (32% at worst), and mostly too high, where guessing mid-gap is 26% off. Any that it didn't find in the gap (6) count as at its edge. That passed our mark. The tests of the method as it's run here weren't blind: the calculation, and our rules for which values count, were refined after results on those cases had been seen, though nothing was fitted to them."}, "values": {"host_band_gap_eV": 2.64, "stable_charges": [2, 1, 0], "transition_levels": [{"charges": "+2/+1", "above_valence_band_eV": 1.4, "below_conduction_band_eV": 1.24}, {"charges": "+1/0", "above_valence_band_eV": 2.05, "below_conduction_band_eV": 0.59}], "capture_of_a_carrier": {"charge_before": 1, "captures": "hole", "zero_phonon_line_eV": 1.4, "relaxation_energy_eV": 0.47, "mean_phonon_energy_meV": 22, "huang_rhys_factor": 21.5, "classical_barrier_to_nonradiative_capture_eV": 0.47, "emission_peak_if_radiative_eV": 0.94, "emission_width_at_300_K_eV": 0.38}}}, "DD-RSH-CAM": {"method": {"name": "DD-RSH-CAM supercell at one k-point, with the atoms relaxed from where r²SCAN left them after a search in PBEsol, and corrected for its size, with r²SCAN's changes of energy in a larger supercell of 96 atoms", "program": "Our DFT code, after the semilocal runs in VASP 6.6.1, with our own scripts for the search, the relaxations and the size correction", "known_error": "As it's run here, against 31 measured levels of 4d and 5d metals on a site (21 in Si or Ge), this method was 0.17 eV off on average, or 13% of the gap (32% at worst), and mostly too high, where guessing mid-gap is 25% off. Any that it didn't find in the gap (6) count as at its edge. That passed our mark. It gave no value for 2 more. The tests of the method as it's run here weren't blind: the calculation, and our rules for which values count, were refined after results on those cases had been seen, though nothing was fitted to them."}, "values": {"host_band_gap_eV": 3.37, "stable_charges": [2, 1, 0], "transition_levels": [{"charges": "+2/+1", "above_valence_band_eV": 1.63, "below_conduction_band_eV": 1.74}, {"charges": "+1/0", "above_valence_band_eV": 2.35, "below_conduction_band_eV": 1.02}], "capture_of_a_carrier": {"charge_before": 2, "captures": "electron", "zero_phonon_line_eV": 1.74, "relaxation_energy_eV": 0.42, "mean_phonon_energy_meV": 22, "huang_rhys_factor": 19.2, "classical_barrier_to_nonradiative_capture_eV": 1.03, "emission_peak_if_radiative_eV": 1.32, "emission_width_at_300_K_eV": 0.36}}}}, "agreement": "The functionals r²SCAN, HSE06 and DD-RSH-CAM agree that this defect can turn positive (a donor level), but not on its charges: in r²SCAN it is stable at a charge of +3, +2, +1 and 0; in HSE06 and DD-RSH-CAM at +2, +1 and 0. A level counts here however deep it is, and needn't dope the crystal. Of the levels that can be compared, (+1/0) differs most: r²SCAN, HSE06 and DD-RSH-CAM put it 81%, 78% and 70% of the way up their gaps, and differ by 11% of the gap. These results aren't independent: the hybrids start from r²SCAN's structures and spins, or from each other's, and try no other charge, and r²SCAN takes HSE06's band edges.", "formation_energy_from_the_elements_in_mid_gap": {"about": "The guest comes from its element at 0 K, and any atom that it replaces returns to its own, so no compound limits their chemical potentials. The Fermi level is in the middle of HSE06's gap, and each method has its own lowest charge there. The elements have r²SCAN's structures and magnetic orders in each method, but for weak moments and moves worth under 0.05 eV, and any change that r²SCAN found in a larger supercell is added in each. Unless it's noted otherwise, the r²SCAN and rev-vdW-DF2 values are VASP's, shifted by our DFT code's difference from it on single points in r²SCAN. The HSE06 value comes from the same code and supercells as its levels, with no dispersion forces. The rev-vdW-DF2 value comes from single points in VASP on r²SCAN's structures and spins, at each charge within 0.5 eV of the lowest in r²SCAN. HSE06's and rev-vdW-DF2's formation energies haven't been checked against measurements. HSE06's value rests on elemental W, and a hybrid is poorly suited to a metal with partly filled d bands.", "r²SCAN": {"program": "VASP, shifted towards our DFT code", "charge": 2, "energy_eV": 5.03}, "HSE06": {"program": "our DFT code", "charge": 2, "energy_eV": 5.04, "by_charge_with_fermi_level_at_valence_band_top_eV": {"+2": 2.4, "+1": 3.8, "0": 5.85}}, "rev-vdW-DF2": {"program": "VASP, shifted towards our DFT code", "charge": 2, "energy_eV": 5.09}, "agreement": {"on_the_sign": "they agree", "spread_eV": 0.06, "spread_as_percent_of_the_mean_size": 1}}, "explaining_quantities": {"about": "These are for the first supercell, and the charges that came out stable, except those whose energy is only an estimate. Each functional relaxes from the last one's structure, and stops once it's predicted to gain under 8 meV more (16 in r²SCAN, after its first step), so distances may be a few hundredths of an Å off its own minimum, or still the last one's. One k-point can split bonds that should be equal, by as much as 6% for a soft centre in a narrow gap, and so a splitting of that size doesn't show a real distortion. A guest's move off its site may be false too. Orbitals are Kohn–Sham ones at the supercell's one k-point, which misses the band edges, and count from that functional's own valence-band top with no correction for the cell's charge, so they aren't transition levels. The nearest atoms needn't all be bonded.", "host_band_edges_on_r²SCAN's_structure_with_the_mean_potentials_aligned": {"r²SCAN": {"valence_band_top_eV": 0.0, "conduction_band_bottom_eV": 2.12}, "HSE06": {"valence_band_top_eV": -0.35, "conduction_band_bottom_eV": 2.29}}, "host_static_permittivity_in_r²SCAN_principal_values": [8.8, 8.8, 8.8], "r²SCAN": {"moments_and_shares": "within VASP's atomic spheres", "nearest_atoms_of_the_replaced_atom_Å": {"Se": [2.54, 2.54, 2.54, 2.54]}, "by_charge": {"+3": {"nearest_atoms_Å": {"Se": [2.38, 2.38, 2.39, 2.39]}, "guest_off_its_site_Å": 0.02, "largest_move_of_a_host_atom_Å": 0.21, "the_cell's_moment_μB": 1, "moment_on_the_guest_μB": 0.83, "highest_filled_orbital": {"eV": 0.17, "percent_on_the_guest": 58}, "lowest_empty_orbital": {"eV": 0.55, "percent_on_the_guest": 63}}, "+2": {"nearest_atoms_Å": {"Se": [2.44, 2.44, 2.44, 2.44]}, "guest_off_its_site_Å": 0.01, "largest_move_of_a_host_atom_Å": 0.12, "the_cell's_moment_μB": 2, "moment_on_the_guest_μB": 1.6, "highest_filled_orbital": {"eV": 0.18, "percent_on_the_guest": 59}, "lowest_empty_orbital": {"eV": 1.74, "percent_on_the_guest": 75}}, "+1": {"is_settled": false, "nearest_atoms_Å": {"Se": [2.49, 2.49, 2.5, 2.5]}, "guest_off_its_site_Å": 0.15, "largest_move_of_a_host_atom_Å": 0.15, "the_cell's_moment_μB": 3, "moment_on_the_guest_μB": 2.31, "highest_filled_orbital": {"eV": 1.39, "percent_on_the_guest": 65}, "lowest_empty_orbital": {"eV": 2.05, "percent_on_the_guest": 69}}, "0": {"is_settled": false, "nearest_atoms_Å": {"Se": [2.54, 2.54, 2.54, 2.54]}, "guest_off_its_site_Å": 0.01, "largest_move_of_a_host_atom_Å": 0.13, "the_cell's_moment_μB": 4, "moment_on_the_guest_μB": 2.94, "highest_filled_orbital": {"eV": 1.83, "percent_on_the_guest": 70}, "lowest_empty_orbital": {"eV": 2.45, "percent_on_the_guest": 68}}}}, "HSE06": {"moments_and_shares": "Hirshfeld's and Voronoi's, in our DFT code", "nearest_atoms_of_the_replaced_atom_Å": {"Se": [2.54, 2.54, 2.54, 2.54]}, "by_charge": {"+2": {"nearest_atoms_Å": {"Se": [2.43, 2.43, 2.44, 2.44]}, "guest_off_its_site_Å": 0.02, "largest_move_of_a_host_atom_Å": 0.12, "the_cell's_moment_μB": 2, "moment_on_the_guest_μB": 1.53, "highest_filled_orbital": {"eV": 0.1, "percent_on_the_guest": 41}, "lowest_empty_orbital": {"eV": 2.35, "percent_on_the_guest": 48}}, "+1": {"nearest_atoms_Å": {"Se": [2.49, 2.49, 2.49, 2.5]}, "guest_off_its_site_Å": 0.15, "largest_move_of_a_host_atom_Å": 0.16, "the_cell's_moment_μB": 3, "moment_on_the_guest_μB": 2.3, "highest_filled_orbital": {"eV": 1.29, "percent_on_the_guest": 48}, "lowest_empty_orbital": {"eV": 2.65, "percent_on_the_guest": 52}}, "0": {"nearest_atoms_Å": {"Se": [2.55, 2.55, 2.55, 2.55]}, "guest_off_its_site_Å": 0.01, "largest_move_of_a_host_atom_Å": 0.13, "the_cell's_moment_μB": 4, "moment_on_the_guest_μB": 3.03, "highest_filled_orbital": {"eV": 1.78, "percent_on_the_guest": 54}, "lowest_empty_orbital": {"eV": 3.11, "percent_on_the_guest": 51}}}}, "DD-RSH-CAM": {"moments_and_shares": "Hirshfeld's and Voronoi's, in our DFT code", "nearest_atoms_of_the_replaced_atom_Å": {"Se": [2.53, 2.53, 2.53, 2.53]}, "by_charge": {"+2": {"nearest_atoms_Å": {"Se": [2.44, 2.44, 2.45, 2.45]}, "guest_off_its_site_Å": 0.02, "largest_move_of_a_host_atom_Å": 0.11, "the_cell's_moment_μB": 2, "moment_on_the_guest_μB": 1.6, "highest_filled_orbital": {"eV": -0.08, "percent_on_the_guest": 34}, "lowest_empty_orbital": {"eV": 2.87, "percent_on_the_guest": 48}}, "+1": {"nearest_atoms_Å": {"Se": [2.5, 2.5, 2.51, 2.52]}, "guest_off_its_site_Å": 0.16, "largest_move_of_a_host_atom_Å": 0.17, "the_cell's_moment_μB": 3, "moment_on_the_guest_μB": 2.38, "highest_filled_orbital": {"eV": 1.17, "percent_on_the_guest": 47}, "lowest_empty_orbital": {"eV": 3.22, "percent_on_the_guest": 52}}, "0": {"nearest_atoms_Å": {"Se": [2.55, 2.55, 2.55, 2.55]}, "guest_off_its_site_Å": 0.01, "largest_move_of_a_host_atom_Å": 0.14, "the_cell's_moment_μB": 4, "moment_on_the_guest_μB": 3.09, "highest_filled_orbital": {"eV": 1.77, "percent_on_the_guest": 53}, "lowest_empty_orbital": {"eV": 3.74, "percent_on_the_guest": 50}}}}}, "structure": {"host": {"relaxed_in": "r²SCAN", "relaxed_by": "our DFT code", "cell": {"a": 5.738}, "sites": [["Mg", "1a", 0, 0, 0], ["Zn", "3c", 0, 0.5, 0.5], ["Se", "4e", 0.2562, 0.2562, 0.2562]], "starting_structure": "an ordered model of a disordered alloy, made by putting other elements into a structure from the Materials Project or the Crystallography Open Database and relaxing it with the learned potential PET-OMat"}, "defect_in_r²SCAN": {"supercell_vectors_Å": [[-5.738, -5.738, 5.738], [-5.738, 5.738, 5.738], [-5.738, 0.0, -11.475]], "the_16_nearest_atoms_from_the_guest_by_charge_Å": {"+3": [["Se", 1.36, 1.4, 1.36], ["Se", -1.36, 1.4, -1.37], ["Se", 1.36, -1.41, -1.37], ["Se", -1.36, -1.42, 1.36], ["Zn", 0.14, -2.92, 2.91], ["Zn", -0.13, -2.91, -2.93], ["Zn", -2.91, -2.94, -0.15], ["Zn", 2.92, -2.93, 0.14], ["Zn", -0.08, 2.91, 2.95], ["Zn", 0.09, 2.91, -2.96], ["Zn", -2.96, 2.92, 0.09], ["Zn", 2.96, 2.91, -0.1], ["Zn", -2.95, 0.13, 2.95], ["Zn", 2.96, 0.13, -2.96], ["Zn", 2.99, -0.16, 2.97], ["Zn", -2.99, -0.16, -2.98]], "+2": [["Se", -1.41, 1.4, -1.41], ["Se", 1.41, 1.4, 1.4], ["Se", -1.41, -1.41, 1.41], ["Se", 1.41, -1.4, -1.41], ["Zn", 0.11, -2.9, 2.89], ["Zn", -0.1, -2.9, -2.89], ["Zn", -2.9, -2.9, -0.09], ["Zn", 2.91, -2.9, 0.09], ["Zn", -2.9, 0.08, 2.91], ["Zn", -2.92, 2.9, 0.06], ["Zn", -0.06, 2.9, 2.92], ["Zn", 0.06, 2.9, -2.92], ["Zn", 2.92, 2.9, -0.07], ["Zn", 2.91, 0.08, -2.91], ["Zn", 2.92, -0.09, 2.91], ["Zn", -2.92, -0.1, -2.92]], "+1, not settled": [["Se", 1.52, -1.29, -1.49], ["Se", 1.37, 1.51, 1.44], ["Se", -1.47, 1.52, -1.33], ["Se", -1.55, -1.23, 1.53], ["Zn", -0.09, -2.72, -2.84], ["Zn", 0.0, -2.7, 2.91], ["Zn", 2.89, -2.73, 0.09], ["Zn", -2.94, -2.71, 0.01], ["Zn", -2.94, 0.09, -2.83], ["Zn", 2.87, 0.09, 2.91], ["Zn", -0.03, 2.98, -2.81], ["Zn", 2.84, 2.98, 0.01], ["Zn", 2.93, 0.21, -2.92], ["Zn", -0.05, 2.98, 2.91], ["Zn", -2.92, 3.0, 0.08], ["Zn", -2.98, 0.19, 2.99]], "0, not settled": [["Se", -1.52, 1.35, -1.52], ["Se", 1.52, 1.35, 1.53], ["Se", -1.51, -1.37, 1.51], ["Se", 1.51, -1.38, -1.51], ["Zn", 2.85, 2.78, 0.01], ["Zn", -2.86, 2.79, -0.01], ["Zn", -0.01, 2.8, -2.86], ["Zn", 0.01, 2.8, 2.87], ["Zn", 2.86, -2.82, 0.01], ["Zn", 0.0, -2.82, -2.85], ["Zn", -2.86, -2.82, 0.0], ["Zn", -0.01, -2.82, 2.86], ["Zn", -2.95, -0.06, -2.94], ["Zn", 2.94, -0.06, 2.95], ["Zn", -2.95, 0.0, 2.94], ["Zn", 2.96, 0.0, -2.94]]}}}, "notes": {"on all the methods": ["Charges from +4 to −4 were calculated, in a supercell of 48 atoms whose images lie 9.9 Å apart. There, at one mean-value k-point, away from Γ, VASP relaxed 94 defect structures with PBEsol, and then, with r²SCAN, the best at each charge that the defect held. A relaxation stops, often at its first step in the second functional, once it is predicted to gain under 4 meV more in the first or 8 meV in the second (16 after its first step), and that gain is counted. One that runs out of steps may have up to 50 meV left. The size correction (after Kumagai and Oba) uses a static permittivity of 8.8. Of the structures in PBEsol, 44 began from random distortions, at charges of +4, +3, +2, +1, 0, −1 and −2. Where PBEsol left other forms near the best there, the lowest few were relaxed in r²SCAN too. Last, six in PBEsol began from the best structure of a nearby charge. That stage found no clearly lower state that is counted. Since the first supercell's size can decide between close structures, one more of them, at a charge of −1, was relaxed in r²SCAN in a larger one too. No clearly lower state came of that.", "Only the nearest neighbours are listed, so longer bonds may be left out.", "Every value leaves out spin–orbit coupling, which in r²SCAN narrows the host's gap by 0.12 eV (6%). It is strong in the 5d shell of W, so any level or spin that involves that shell is less sure.", "The host was relaxed with its symmetry kept. On a coarser k-mesh that both codes took, VASP's gap with the supercell's PAW files differs from our DFT code's in HSE06 by −0.017 eV (−0.7%), and in DD-RSH-CAM by −0.040 eV (−1.2%).", "DD-RSH-CAM's share of exact exchange comes from the electronic permittivity in r²SCAN, and wasn't made self-consistent. Fitted to the screening in the random-phase approximation on r²SCAN's bands, its inverse range is 1.21 Å⁻¹.", "The search can still miss a lower structure. In 91 settled defects of a random sample, twelve further random starting structures at each charge that they held lowered the least energy at some Fermi level by over 0.1 eV in 11, in r²SCAN's first supercell. The median of those falls was 0.4 eV (17% of the gap), and the largest 1.9 eV. Counting unstable charges too, 27 of 424 states fell by over 0.1 eV. This record's values include no such further random structures.", "To scale any error here, 0.1 eV is 3.8% of this crystal's gap in HSE06. The tests and other runs of ours that the methods' notes cite mostly used earlier builds of the programs."], "on r²SCAN": ["Aligned by the mean electrostatic potential, HSE06's valence-band top lies 0.35 eV below r²SCAN's, and its conduction-band bottom 0.17 eV above r²SCAN's, whose gap is 2.12 eV with the supercell's settings. Unless it is said below, a deep level stays put while those edges move, so its depth changes by that edge's shift.", "With r²SCAN, VASP also relaxed the states that are stable or nearly so in a larger supercell, of 96 atoms whose images lie 14.1 Å apart, and corrected them likewise. That changed their energies by −0.15 eV at +4, −0.10 eV at +3, −0.07 eV at +2, +0.01 eV at +1, 0.00 eV at 0, +0.10 eV at −1 and +0.15 eV at −2. The results include those changes, while the structures and the relaxation that follows a capture are the first cell's. Any other charge takes the change of the nearest one that was repeated. Counting from the valence-band top, the first cell alone gave (+2/+1) at 1.46 eV; (+1/0) at 2.15 eV; (0/−1) at 2.62 eV.", "No negative state was found to be stable in the gap (though the crossing (0/−1) lies only 0.08 eV inside the conduction band).", "At a charge of +3, with one unpaired electron and 88% of the atoms' spin on one W, it has 4 Se at 2.39 Å, where Mg had 4 Se at 2.55 Å. At a charge of +2, with two unpaired electrons and 90% of the atoms' spin on one W, it has 4 Se at 2.44 Å, where Mg had 4 Se at 2.55 Å. At a charge of +1, with three unpaired electrons and 90% of the atoms' spin on one W, it has 4 Se at 2.49 Å, where Mg had 4 Se at 2.55 Å. At a charge of 0, with four unpaired electrons and 90% of the atoms' spin on one W, it has 4 Se at 2.54 Å, where Mg had 4 Se at 2.55 Å.", "These energies put the crystal 14 meV per atom above its competing phases of other formulas, which is within the functional's error, so it is taken as level with them, which narrows the chemical potentials' range or fixes them.", "At a charge of +1 the defect can capture a hole from the valence-band top, which frees 1.53 eV. The atoms then move, by 3.9 amu^½ Å in mass-weighted distance, and give 0.43 eV to phonons, so the emission peaks at 1.10 eV. Of that relaxation, 0.13 eV is the correction for the cell's size, mostly for the ions' polarisation beyond it. The motion and its forces are only those within the cell. By the forces that set off that motion, the phonons' mean energy is 21 meV, and so the Huang–Rhys factor is 20. That makes the band 0.23 eV wide at half its height in the cold, and 0.36 eV at 300 K. The two states' parabolas cross 0.70 eV up, which is the classical barrier to capture without light. Any error in HSE06's gap passes into these energies. Stiff modes rule the phonons' mean energy, so the Huang–Rhys factor is a lower bound. This isn't the light of a transition within W's own d or f shells, which wasn't calculated. In our tests of an earlier version of this method in GaN, emission peaks were 0.15 to 0.9 eV too low, or 4 to 26% of its gap.", "Where W has a partly filled d or f shell, its levels are less sure, since r²SCAN misplaces such a shell. The spin isn't settled, since in the first supercell, with one unpaired electron the charge of +1 lies only about 0.06 eV higher than with three; and with no unpaired electrons the charge of 0 lies only about 0.09 eV higher than with four. That near the valence-band top, and at so high a charge, (+3/+2) may not lie in the gap at all, given the error of the correction for the cell's size.", "With the Fermi level at the valence-band top, the formation energy is 13.88 eV at a charge of −3 and 18.52 eV at −4. By these runs those charges are never stable, and in a larger cell the defect may not keep them.", "At a charge of +4, where it isn't stable, the last carriers may be the band's own, which only so small a cell holds near the defect. The size correction reaches 2.9 eV in the first supercell, so the energy at a charge of +4 and +3 is less sure. The level (+3/+2) lies inside r²SCAN's own valence band, and would leave the gap if it moved with that edge to HSE06's. HSE06 often makes so wide a gap too narrow, by a few tenths of an eV or, in the widest, by over 2 eV, so levels may lie further from one edge or both than is given, and one just inside the true gap may be missed. The edges' error also passes into the formation energies of charged states, and of those with a shallow or localised carrier.", "The chemical potentials rest on energies at 0 K in r²SCAN, by our DFT code, of the elements, the host and any competing phases, each relaxed within its symmetry and searched for lower magnetic states in small cells. Those phases were picked from lists of known and predicted crystals by earlier calculations and learned potentials' estimates, so one may have been missed. Unmeasured cells that seem to be only the host with a little of the guest weren't counted."], "on HSE06": ["Our DFT code then relaxed the perfect cell and 13 of the defect's structures in HSE06, on the same lattice. The perfect cell's atoms hardly moved. The valence-band top and the gap of 2.64 eV are HSE06's by our DFT code for the crystal's own cell, whose atoms were relaxed likewise, but on a k-mesh and with its symmetry kept. That hardly changed the gap.", "At each structure's end our DFT code searched for a lower electronic state, with the net spin free. The atoms were held in that search, so it can miss a state that is lower only once they have moved. For the states that count it found none more than 0.03 eV lower.", "With r²SCAN, VASP also relaxed the states that are stable or nearly so in a larger supercell, of 96 atoms whose images lie 14.1 Å apart, and corrected them likewise. That changed their energies by −0.15 eV at +4, −0.10 eV at +3, −0.07 eV at +2, +0.01 eV at +1, 0.00 eV at 0, +0.10 eV at −1 and +0.15 eV at −2. HSE06 wasn't run in that cell, and its energies at those charges are given the same changes. Any other charge takes the change of the nearest one that was repeated.", "As the Fermi level rises through the gap, the defect's charge goes from +2 to +1, then 0. (+2/+1) lies 1.40 eV above the valence-band top and 1.24 eV below the conduction-band bottom. (+1/0) lies 2.05 eV above the valence-band top and 0.59 eV below the conduction-band bottom. No negative state was found to be stable in the gap (though the crossing (0/−1) lies only 0.30 eV inside the conduction band).", "Counting from the valence-band top, the study from r²SCAN's energies, in the same gap, has (+3/+2) at 0.00 eV; (+2/+1) at 1.53 eV; (+1/0) at 2.15 eV.", "At a charge of +2, with two unpaired electrons and 77% of the atoms' spin on one W, it has 4 Se at 2.43 Å, where Mg had 4 Se at 2.55 Å. At a charge of +1, with three unpaired electrons and 77% of the atoms' spin on one W, it has 4 Se at 2.50 Å, where Mg had 4 Se at 2.55 Å. At a charge of 0, with four unpaired electrons and 76% of the atoms' spin on one W, it has 4 Se at 2.55 Å, where Mg had 4 Se at 2.55 Å.", "The defect's own relaxation in HSE06 gained 0.04 eV at +4, 0.01 eV at +3, 0.00 eV at +2, 0.00 eV at +1, 0.00 eV at 0, 0.01 eV at −1, 0.01 eV at −2, 0.01 eV at −3 and 0.01 eV at −4.", "At a charge of +1 the defect can capture a hole from the valence-band top, which frees 1.40 eV. The atoms then move, by 4.1 amu^½ Å in mass-weighted distance, and give 0.47 eV to phonons, so the emission peaks at 0.94 eV. Of that relaxation, 0.14 eV is the correction for the cell's size, mostly for the ions' polarisation beyond it. The motion and its forces are only those within the cell. By the forces that set off that motion, the phonons' mean energy is 22 meV, and so the Huang–Rhys factor is 21. That makes the band 0.24 eV wide at half its height in the cold, and 0.38 eV at 300 K. The two states' parabolas cross 0.47 eV up, which is the classical barrier to capture without light. Any error in HSE06's gap passes into these energies. Stiff modes rule the phonons' mean energy, so the Huang–Rhys factor is a lower bound. This isn't the light of a transition within W's own d or f shells, which wasn't calculated. This hybrid's light, as it's calculated here, wasn't checked against measurement.", "Where W has a partly filled d or f shell, its levels are less sure, since its starting structures and spins come from semilocal functionals, and a hybrid too can misplace such a shell.", "HSE06 often makes so wide a gap too narrow, by a few tenths of an eV or, in the widest, by over 2 eV, so levels may lie further from one edge or both than is given, and one just inside the true gap may be missed."], "on DD-RSH-CAM": ["Our DFT code then relaxed the perfect cell and 13 of the defect's structures in DD-RSH-CAM, on the same lattice. The perfect cell's atoms moved by up to 0.02 Å, which gained 0.03 eV, and the defect's structures were given the same moves beforehand. The valence-band top and the gap of 3.37 eV are DD-RSH-CAM's by our DFT code for the crystal's own cell, whose atoms were relaxed likewise, but on a k-mesh and with its symmetry kept. That widened the gap by 0.01 eV. DD-RSH-CAM's share of exact exchange falls from 100% at short range to 17% at long range, which is the inverse of the crystal's electronic permittivity, and is half way between at 0.4 Å.", "At each structure's end our DFT code searched for a lower electronic state, with the net spin free. The atoms were held in that search, so it can miss a state that is lower only once they have moved. At a charge of −4 the state that counts is that search's, with two unpaired electrons, and lies 0.20 eV below the state with no net spin from which the search began, which is part of its gain on relaxing.", "With r²SCAN, VASP also relaxed the states that are stable or nearly so in a larger supercell, of 96 atoms whose images lie 14.1 Å apart, and corrected them likewise. That changed their energies by −0.15 eV at +4, −0.10 eV at +3, −0.07 eV at +2, +0.01 eV at +1, 0.00 eV at 0, +0.10 eV at −1 and +0.15 eV at −2. DD-RSH-CAM wasn't run in that cell, and its energies at those charges are given the same changes. Any other charge takes the change of the nearest one that was repeated.", "As the Fermi level rises through the gap, the defect's charge goes from +2 to +1, then 0. (+2/+1) lies 1.63 eV above the valence-band top and 1.74 eV below the conduction-band bottom. (+1/0) lies 2.35 eV above the valence-band top and 1.02 eV below the conduction-band bottom. No negative state was found to be stable in the gap (though the crossing (0/−1) lies only 0.01 eV inside the conduction band).", "Counting from the valence-band top, the study from r²SCAN's energies, in HSE06's gap of 2.6 eV, has (+3/+2) at 0.00 eV; (+2/+1) at 1.53 eV; (+1/0) at 2.15 eV. That puts (+3/+2) 2.63 eV, (+2/+1) 1.11 eV and (+1/0) 0.49 eV below HSE06's conduction-band bottom.", "At a charge of +2, with two unpaired electrons and 80% of the atoms' spin on one W, it has 4 Se at 2.44 Å, where Mg had 4 Se at 2.53 Å. At a charge of +1, with three unpaired electrons and 79% of the atoms' spin on one W, it has 4 Se at 2.51 Å, where Mg had 4 Se at 2.53 Å. At a charge of 0, with four unpaired electrons and 77% of the atoms' spin on one W, it has 4 Se at 2.55 Å, where Mg had 4 Se at 2.53 Å.", "The defect's own relaxation in DD-RSH-CAM gained 0.03 eV at +4, 0.01 eV at +3, 0.01 eV at +2, 0.01 eV at +1, 0.01 eV at 0, 0.01 eV at −1, 0.05 eV at −2, 0.04 eV at −3 and 0.23 eV at −4.", "At a charge of +2 the defect can capture an electron from the conduction-band bottom, which frees 1.74 eV. The atoms then move, by 4.3 amu^½ Å in mass-weighted distance, and give 0.42 eV to phonons, so the emission peaks at 1.32 eV. Of that relaxation, 0.10 eV is the correction for the cell's size, mostly for the ions' polarisation beyond it. The motion and its forces are only those within the cell. By the forces that set off that motion, the phonons' mean energy is 22 meV, and so the Huang–Rhys factor is 19. That makes the band 0.23 eV wide at half its height in the cold, and 0.36 eV at 300 K. The two states' parabolas cross 1.0 eV up, which is the classical barrier to capture without light. Any error in DD-RSH-CAM's gap passes into these energies. Stiff modes rule the phonons' mean energy, so the Huang–Rhys factor is a lower bound. This isn't the light of a transition within W's own d or f shells, which wasn't calculated. This hybrid's light, as it's calculated here, wasn't checked against measurement.", "Where W has a partly filled d or f shell, its levels are less sure, since its starting structures and spins come from semilocal functionals, and a hybrid too can misplace such a shell."]}, "run_times": ["HSE06 single point, with a search for lower states, in our DFT code, 2 runs (48 atoms): 203 to 280 s each on 8 vCPUs (Intel Xeon).", "HSE06 relaxation, with a search for lower states, in our DFT code, 14 runs (48 atoms): 72 to 3,069 s each on 8 vCPUs (AMD EPYC, Intel Xeon).", "HSE06 band edges of the host in our DFT code, 2 runs (8 atoms): 8 to 10 s each on 16 vCPUs (AMD EPYC).", "HSE06 relaxation of the host's own cell in our DFT code (8 atoms): 14 s on 8 vCPUs (AMD EPYC).", "DD-RSH-CAM single point, with a search for lower states, in our DFT code, 2 runs (48 atoms): 267 to 3,020 s each on 8 vCPUs (AMD EPYC, Intel Xeon).", "DD-RSH-CAM relaxation, with a search for lower states, in our DFT code, 15 runs (48 atoms): 170 to 5,489 s each on 8 vCPUs (AMD EPYC, Intel Xeon).", "DD-RSH-CAM band edges of the host in our DFT code, 2 runs (8 atoms): 12 to 16 s each on 16 vCPUs (AMD EPYC).", "DD-RSH-CAM relaxation of the host's own cell in our DFT code (8 atoms): 32 s on 8 vCPUs (Intel Xeon).", "HSE06 single point of a reference in our DFT code, 2 runs (1 to 2 atoms): 14 to 37 s each on 8 vCPUs (AMD EPYC, Intel Xeon).", "r²SCAN single point, with a search for lower states, in our DFT code, 5 runs (48 atoms): 40 to 462 s each on 8 vCPUs (AMD EPYC, Intel Xeon).", "r²SCAN single point of a reference in our DFT code, 2 runs (1 to 2 atoms): 3 to 8 s each on 8 vCPUs (AMD EPYC, Intel Xeon)."]}